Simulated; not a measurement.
{"formula": "Na2ScNpS4", "space_group": "P2/m", "property": "magnetic ground state among collinear orders", "method": {"name": "r²SCAN", "program": "dft", "known_error": "On compounds of Ce, Yb and the actinides in our tests, it told rightly whether a magnet has a net moment or is an antiferromagnet in 29 of 41, and gave moments to 30 of 43 that have no magnetic order."}, "notes": ["The moments are spins alone, and a site's is that within a sphere whose radius is about 0.4 of its atom's shortest bond.", "The values with spin–orbit coupling rest on a further run, with no atom moved and the spins started along c. All the others leave it out. A small change in an actinide's spin doesn't show that the coupling matters little.", "A partly filled 5f shell has several states in r²SCAN, and a calculation can end in one that is up to 0.1 eV per atom above the lowest, with another gap and another ranking of the magnetic orders.", "The moments on neptunium are the spins alone, without the orbital moment, which opposes the spin and is usually as large or larger. The real moments on neptunium, and their order, may be quite different, or they may vanish.", "r²SCAN puts the filled 5f levels of neptunium too high and the empty ones too low, so the real gap may be much wider than r²SCAN's.", "The ground state's two gaps alone don't show whether spin–orbit coupling has inverted the bands.", "With spin–orbit coupling a gap in r²SCAN is usually too narrow, unless the bands are inverted, so it needn't be nearer the real one than the gap without."], "caution": "Some of these results are doubtful; see the notes after them.", "structure": {"cell": {"a": 6.813, "b": 3.928, "c": 6.988, "beta": 108.93}, "sites": [["Na", "1a", 0, 0, 0], ["Na", "1e", 0.5, 0.5, 0], ["Sc", "1f", 0, 0.5, 0.5], ["Np", "1g", 0.5, 0, 0.5], ["S", "2m", 0.2254, 0, 0.7212], ["S", "2n", 0.2392, 0.5, 0.2711]], "relaxed_in": "r²SCAN", "starting_structure": "a calculated one from the Alexandria database"}, "values": {"magnetic_order": "ferromagnetic", "kind_of_order_is_decided_in_this_method": false, "net_moment_μB_per_formula_unit": 4.0, "magnetisation_T": 0.26, "site_moments_μB": {"Sc": 0.05, "Np": 3.59}, "with_spin_orbit": {"sizes_of_spin_moments_μB": {"Np": 3.43}, "net_spin_moment_μB_per_formula_unit": 3.87}, "without_it_on_the_same_k_points": {"sizes_of_spin_moments_μB": {"Np": 3.59}, "net_spin_moment_μB_per_formula_unit": 4.0}, "list_of_orders": null}, "ground_state": {"method": "r²SCAN", "program": "dft", "energy_above_hull_meV_per_atom": 25}, "notes_on_the_results": {"notes": ["The magnetic order is undecided, since the states that were compared may fill their orbitals differently. The values are for the one that ends lowest.", "This is the lowest state found from eight collinear starts. Another order may be as low or lower, so the one that is given isn't established.", "The rougher runs and the final ones disagree by far more than their k-points explain, so they probably reached different fillings of the orbitals. So the differences from parallel spins in rougher runs aren't couplings of the spins, and the order is in doubt.", "A run with spin–orbit coupling can settle in several states, so it was started both afresh and from the saved density of a run without the coupling. The start from the density gives the values with the coupling, since it ended 146 meV per Np atom below the fresh start, which had no gap, or one under 0.05 eV. These starts can't rule out a still lower state. Each run that read the density was on the DFT code, and its time includes a repeat of the run that saved it."]}}